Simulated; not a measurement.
{"formula": "FeHfSbO6", "space_group": "P4_2nm", "property": "magnetic ground state among collinear orders", "method": {"name": "r²SCAN+U (U = 2.5 eV on Fe)", "program": "dft", "known_error": "On oxides and halides with a U in our tests, it told rightly whether a magnet has a net moment or is an antiferromagnet in 158 of 184, missed measured ordered moments by 0.3 μB on average, and gave an order to 10 of 11 that really have none. Its competing phases and elements may have used one too. Put on one zero, their energies agreed within 0.13 meV per atom in nine of ten, but about one magnetic run in fifty ended in another state."}, "notes": ["The moments are spins alone, and a site's is that within a sphere whose radius is about 0.4 of its atom's shortest bond.", "A label such as O1 counts that element's sites, in the structure's order.", "The values with spin–orbit coupling rest on a further run, with no atom moved and the spins started along c. All the others leave it out.", "In our tests on oxides, the gap in r²SCAN with a U missed measured ones by 0.5 eV on average, and was about as often too wide as too narrow."], "caution": "Some of these results are doubtful; see the notes after them.", "values": {"magnetic_order": "antiferromagnetic", "kind_of_order_is_decided_in_this_method": true, "net_moment_μB_per_formula_unit": 0.0, "site_moments_μB": {"Fe": [4.06, -4.06], "O1": [0.09, -0.09], "O2": [0.07, -0.07], "O3": [0.09, -0.09]}, "with_spin_orbit": {"sizes_of_spin_moments_μB": {"Fe": 4.06}}, "without_it_on_the_same_k_points": {"sizes_of_spin_moments_μB": {"Fe": 4.06}}, "list_of_orders": [{"order": "the ground state's order (spins opposed in half of the Fe–Fe pairs at 4.72 Å and half at 5.76 Å)", "energy_meV_per_magnetic_atom": -9.1}, {"order": "spins opposed in none of the Fe–Fe pairs at 4.72 Å and all at 5.76 Å", "energy_meV_per_magnetic_atom": -2.7}, {"order": "spins opposed in all of the Fe–Fe pairs at 4.72 Å and half at 5.76 Å", "energy_meV_per_magnetic_atom": -2.0}, {"order": "spins opposed in none of the Fe–Fe pairs at 4.72 Å and half at 5.76 Å", "energy_meV_per_magnetic_atom": -1.3}, {"order": "parallel spins", "energy_meV_per_magnetic_atom": 0}]}, "structure": {"cell": {"a": 4.722, "c": 9.38}, "sites": [["Fe", "2a", 0, 0, 0], ["Hf", "2a", 0, 0, 0.3309], ["Sb", "2a", 0, 0, 0.6662], ["O", "4c", 0.1892, 0.1892, 0.8293], ["O", "4c", 0.1957, 0.1957, 0.5063], ["O", "4c", 0.2018, 0.2018, 0.1645]], "relaxed_in": "r²SCAN+U (U = 2.5 eV on Fe)", "starting_structure": "a guess, made by putting other elements into another crystal's structure, and relaxing or resizing it with learned potentials"}, "ground_state": {"method": "r²SCAN+U", "program": "dft", "energy_above_hull_meV_per_atom": 25}, "notes_on_the_results": {"notes": ["By their coarse meshes of k-points, the list's energies can be several meV off.", "Spins are opposed in half of the Fe–Fe pairs at 4.72 Å and in half at 5.76 Å. The spins form (100) layers 2.4 Å apart, two up and two down.", "This is the lowest state found from eight collinear starts. The list's distances and energies, per Fe, are from rougher runs with fewer k-points, on the structure relaxed from parallel spins. With the full k-points, and relaxed only where that promised a gain, this state lies 9.0 meV per Fe below parallel spins. Relaxing this order promised next to no gain, so its structure is the one to which the parallel start relaxed. The list leaves out the state without moments, which lies at +2754."]}}